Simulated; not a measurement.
{"what": "The least recoil energy that knocks HfCl₃ off a surface, as in sputtering and in the ion step of plasma atomic layer etching", "surface": "amorphous HfO₂ with 6.7 OH per nm², then modified (OH replaced by Cl: 6 in the cell, or 5.0 per nm²)", "kick": "It's given to the group HfCl₃, led by its Hf, with ligands that it shared with its neighbours, along the outward normal. All its atoms get the same velocity, whereas a real collision usually hits one. Of a recoil of the Hf alone, only 63% would be the motion of the group as a whole, so its threshold could be quite different.", "series": "Other records change the material, its ending, the modifier, its coverage, the kicked atoms or the angle.", "method": "Born–Oppenheimer molecular dynamics in plane-wave PAW DFT, with r²SCAN in VASP, a cutoff of 400 eV and no dipole correction. It has Γ alone, Gaussian smearing of 0.08 eV, whose free energy it follows, and the PAW files Cl, H, Hf_pv and O.", "search": "The kicked atoms are given one common velocity, and the rest start still, at 0 K. Velocity Verlet moves them on VASP's forces, with no thermostat and a time step that keeps each move under about 0.1 Å. As bonds stretch, the electrons are solved again from spin-polarised starts, and a lower state is taken. A trial near the threshold then goes back to about where that state became the lower. The energy that it still gains is added to the outward motion of the kicked atoms and their ligands. A trial ends once the leading atom has turned back, or has come clear, with whatever it carries, by 2.5 Å more than the covalent radii's sum and at least 4 Å, or by 0.8 Å less once it's over the whole slab and pulled by under 0.2 eV/Å. One that does neither in 1.6 ps or 700 steps, or that nears the slab's next image, counts as not leaving. One that is clear counts as leaving if it has energy to spare. That is its kinetic energy along the normal, less the binding that remains and the numerical drift of the total energy, of which a hot molecule, or one with atoms that weren't kicked, is charged only its rise's share. The binding comes from the slab and the fragment calculated apart, each neutral and as it stands. Kicks are tried until one that takes it off and one that doesn't lie within 6%. That assumes that a stronger kick never does less, which can fail where the atom runs into others or can take them with it. Where that seemed likely, a weaker kick was tried too.", "limits": "This is one site and one direction, and counts only the first flight. What leaves is taken to be neutral, and the electrons stay in their lowest state that was found. Their total spin is free to change, which a real flight may be too quick for, and would then cost more. There are no vibrations, which would spread the threshold, and no spin–orbit coupling, which would lower it for a heavy open-shell atom. It isn't the ion energy at which sputtering begins, since an ion passes on only part of its energy, and that has to be turned outwards.", "check_against_measurements": "Three thresholds in r²SCAN were checked against electron-beam damage. A threshold's largest part is the energy to free an atom, which was checked by 24 elements' cohesive energies, without zero-point or spin–orbit terms. In r²SCAN those are a mean of 0.36 eV (6%) off, and the differences between elements 0.51 eV (25%), of which 94% have the right sign. The three thresholds meet the marks that were set beforehand, and those differences miss theirs, of 20%. Neither check has a surface of this sort, so it's unchecked.", "slab": "Hf₂₈Cl₆H₈O₅₇, over 119 Å². The slab was cut from a glass that the learned potential PET-MAD-S 1.6 quenched from the melt, and that r²SCAN+rVV10 relaxed to zero stress. Its lower part is held, and carries three split water molecules. That potential placed the water, and annealed the slab, and r²SCAN+rVV10 then chose among several forms. Of the surface before its modification: This is one patch of 1.2 nm² of one glass, whose sites differ from each other and from other patches'. The modified layer is the lowest, in r²SCAN+rVV10 in our DFT code, of those that learned potentials proposed after 7,172 trial structures. A plasma leaves a layer that is less ordered, and often thicker. Its lattice is r²SCAN+rVV10's, from our DFT code. Its free atoms were relaxed in r²SCAN in VASP, to a largest force of 0.04 eV/Å.", "threshold_in_r²SCAN": {"eV": 17.2, "between_eV": [16.37, 17.27], "found": "where the spare energy vanishes, by interpolation", "the_Hf_leaves_just_above_it_as": "HfCl₃", "ratio_to_the_frozen_removal_energy": 1.05}, "the_kicked_atoms": {"about": "In r²SCAN, before the kick. Bonds are judged by distance, up to 1.25 times the covalent radii's sum, but none is counted between a compound's cations, and only one for an H on a non-metal. Bader's charges scatter by about 0.1 e between like atoms.", "kicked_mass_Da": 284.8, "depth_of_the_Hf_under_the_highest_atom_Å": 2.36, "bonds_to_the_rest_Å": {"Hf–O": [1.92, 2.04, 2.07], "Cl–Hf": [2.47, 2.57, 2.85]}, "bonds_within_the_group_Å": {"Hf–Cl": [2.37, 2.69, 2.82]}, "Bader_charges_e": {"the_kicked_Hf": 2.53, "the_whole_group": 0.55, "mean_of_the_atoms_that_hold_it": {"Hf": 2.57, "O": -1.28}}, "the_slab's_gap_on_these_k_points_eV": 4.4}, "frozen_removal_energy": {"about": "The energy to take the kicked atoms far away with every atom frozen, theirs and the slab's, as single points on the r²SCAN structure. The slab and the free atoms are each neutral, and each the lowest that a few starting spins led to. The other methods start from r²SCAN's electronic states, and only rVV10 has long-range dispersion. Nothing relaxes, so it's more than a desorption energy.", "eV": {"r²SCAN": 16.4, "r²SCAN+rVV10": 16.95, "PBEsol": 16.17, "RPBE": 13.79, "HSE06": 16.14}, "the_methods": "agree that it costs energy", "spread_eV": 3.16, "spread_%_of_r²SCAN's": 19.3, "moments_in_r²SCAN_μB": {"free HfCl₃": 1, "the slab that is left": 1.0}}, "trials_in_r²SCAN": [{"kick_eV": 16.37, "outcome": "HfCl₃ comes clear, but would fall back", "after_fs": 388, "steps_calculated": 259, "highest_rise_of_the_group's_centre_Å": 4.5, "kinetic_energy_along_the_normal_eV": 0.09, "binding_that_remains_eV": 0.51, "spare_eV": -0.48, "gained_by_changes_of_spin_state_eV": 0.03, "drift_of_the_total_energy_%_of_the_kick": 2.1}, {"kick_eV": 17.27, "outcome": "HfCl₃ leaves", "after_fs": 307, "steps_calculated": 223, "highest_rise_of_the_group's_centre_Å": 4.81, "kinetic_energy_along_the_normal_eV": 0.87, "binding_that_remains_eV": 0.73, "spare_eV": 0.07, "gained_by_changes_of_spin_state_eV": 0.04, "drift_of_the_total_energy_%_of_the_kick": 1.8}, {"kick_eV": 18.22, "outcome": "HfCl₃ leaves", "after_fs": 273, "steps_calculated": 182, "highest_rise_of_the_group's_centre_Å": 4.97, "kinetic_energy_along_the_normal_eV": 1.88, "binding_that_remains_eV": 0.81, "spare_eV": 0.99, "gained_by_changes_of_spin_state_eV": 0.04, "drift_of_the_total_energy_%_of_the_kick": 1.5}, {"kick_eV": 23.26, "outcome": "HfCl₃ leaves", "after_fs": 169, "steps_calculated": 117, "highest_rise_of_the_group's_centre_Å": 4.61, "kinetic_energy_along_the_normal_eV": 6.87, "binding_that_remains_eV": 0.64, "spare_eV": 6.13, "gained_by_changes_of_spin_state_eV": 0.04, "drift_of_the_total_energy_%_of_the_kick": 1.0}], "the_slowest_flight_that_left": {"about": "In r²SCAN, after the kick of 17.27 eV. The rise, the kinetic energy and the pull are along the normal, for the centre of mass of the kicked atoms with any ligands that hung on them, less any that have broken away. Their moment is that within the PAW spheres, which hold only part of it.", "columns": ["fs", "rise_Å", "kinetic_energy_eV", "the_cell's_potential_energy_eV", "pull_back_eV_per_Å", "moment_μB"], "rows": [[16.3, 0.54, 14.72, 2.24, 7.17, 0.0], [32.8, 1.03, 11.06, 4.95, 7.4, 0.0], [52.3, 1.52, 7.86, 7.21, 5.35, 0.0], [76.3, 2.03, 5.89, 9.19, 2.79, 0.0], [101.8, 2.51, 4.72, 10.41, 2.4, 0.0], [131.8, 3.01, 3.4, 11.42, 2.65, 0.0], [167.8, 3.5, 2.29, 12.2, 1.86, 0.0], [212.8, 4.01, 1.49, 12.93, 1.62, 0.0], [269.8, 4.51, 0.98, 12.97, 0.44, 0.19]], "hardest_pull_eV_per_Å": 7.63, "at_a_rise_of_Å": 0.82, "as_HfCl₃_comes_clear": {"angle_from_the_normal_deg": 36, "kinetic_energy_of_its_sideways_motion_eV": 0.46, "kinetic_energy_of_its_rotation_and_vibration_eV": 0.99, "kinetic_energy_of_the_slab_eV": 2.16, "largest_move_of_an_atom_of_the_slab_Å": 3.33}}, "tests_of_the_method": {"The frozen removal energy in r²SCAN on a shifted 2×2 mesh": {"eV": 16.4, "difference_eV": 0.01, "difference_%": 0.0}}, "structure": {"about": "In Å, with atoms counted from 0.", "cell": [[11.045, 0.0, 0.0], [-0.301, 10.819, 0.0], [0.0, 0.0, 27.5]], "symbols": ["O", "O", "O", "Hf", "Hf", "O", "O", "O", "Hf", "O", "Hf", "Hf", "O", "O", "O", "O", "O", "Hf", "O", "Hf", "Hf", "O", "O", "O", "O", "O", "O", "Hf", "O", "O", "Hf", "O", "Hf", "Hf", "O", "Hf", "O", "O", "O", "Hf", "O", "H", "H", "O", "H", "H", "O", "H", "H", "O", "Hf", "O", "O", "O", "O", "O", "Hf", "Hf", "O", "O", "Hf", "O", "O", "Hf", "O", "O", "O", "O", "Hf", "O", "Hf", "O", "Hf", "O", "O", "O", "O", "Hf", "Hf", "Hf", "Hf", "O", "O", "O", "Hf", "O", "O", "Hf", "O", "Cl", "Cl", "O", "Cl", "Cl", "Cl", "O", "H", "Cl", "H"], "positions": [[4.261, 1.958, 4.916], [9.528, 8.735, 4.066], [10.165, 4.413, 4.75], [1.026, 4.792, 4.981], [-0.088, 9.996, 4.558], [4.146, 7.474, 2.655], [6.901, 8.256, 4.61], [1.971, 3.436, 3.627], [3.057, 7.979, 4.209], [5.046, 4.194, 6.951], [2.333, 1.742, 4.914], [5.618, 2.347, 6.356], [9.872, 0.572, 5.287], [7.57, 2.533, 5.751], [1.544, 9.102, 3.87], [0.983, 5.385, 6.872], [2.018, 6.307, 4.3], [8.725, 8.243, 5.782], [9.403, 6.454, 6.39], [8.717, 4.309, 6.109], [5.617, 9.168, 6.042], [10.53, 9.066, 6.431], [4.279, 2.08, 8.061], [5.564, 0.263, 6.567], [1.72, 0.124, 5.932], [3.958, 7.954, 6.117], [6.887, 7.56, 6.973], [8.797, 1.012, 6.78], [7.66, 9.826, 6.836], [9.74, 2.813, 7.216], [-0.152, 6.857, 7.828], [7.726, 4.499, 7.956], [0.732, 10.249, 7.7], [0.517, 3.438, 7.92], [1.548, 3.061, 6.13], [6.206, 5.764, 7.69], [1.466, 8.172, 7.661], [6.846, 1.814, 8.203], [5.192, 9.052, 8.168], [3.387, 7.977, 8.179], [6.962, 5.309, 5.578], [6.879, 6.044, 4.958], [6.892, 8.544, 3.691], [1.034, 0.885, 3.479], [0.503, 1.544, 3.021], [2.618, 3.776, 3.006], [4.565, 9.685, 4.312], [4.377, 10.627, 4.22], [3.936, 6.808, 2.0], [4.161, 6.147, 8.35], [4.05, 3.949, 8.801], [9.374, 8.085, 8.776], [10.029, 0.167, 8.195], [10.317, 5.06, 8.63], [5.787, 4.366, 9.59], [2.788, 10.185, 8.566], [5.259, 0.34, 8.672], [7.332, 8.717, 8.775], [1.01, 1.507, 8.349], [3.809, 2.838, 10.679], [7.42, 3.191, 9.57], [-0.046, 3.134, 10.197], [0.401, 6.887, 9.972], [4.607, 5.173, 13.119], [6.73, 6.868, 9.405], [0.434, 9.86, 9.725], [4.387, 0.231, 10.538], [6.708, 10.445, 9.621], [10.752, 1.051, 9.944], [8.305, 4.705, 10.757], [10.298, 5.124, 10.61], [8.834, 1.76, 10.079], [2.273, 10.136, 10.624], [2.069, 4.092, 9.201], [6.437, 1.893, 10.933], [7.912, 8.572, 10.876], [2.927, 8.131, 10.264], [10.028, 8.546, 10.689], [7.48, 6.549, 11.215], [7.943, 0.398, 11.288], [4.757, 1.657, 11.946], [1.552, 1.21, 11.011], [9.549, 10.482, 11.243], [0.883, 4.987, 11.776], [1.87, 3.255, 11.083], [9.493, 6.773, 11.628], [3.439, 5.378, 11.466], [2.0, 6.728, 11.406], [6.12, 6.208, 12.55], [8.719, 2.029, 13.079], [3.171, -0.208, 13.094], [5.596, 3.363, 12.958], [2.787, 3.044, 13.475], [4.834, 5.226, 15.482], [2.81, 7.084, 13.714], [11.89, 8.591, 11.948], [11.905, 8.873, 12.875], [6.326, -0.254, 13.065], [6.568, 3.294, 13.05]], "held_atoms": [0, 1, 2, 3, 4, 5, 6, 7, 8, 9, 10, 11, 12, 13, 14, 15, 16, 17, 18, 19, 20, 21, 22, 23, 24, 25, 26, 27, 28, 29, 30, 31, 32, 33, 34, 35, 36, 37, 38, 39, 40, 41, 42, 43, 44, 45, 46, 47, 48], "kicked_atoms": [63, 93, 94, 92], "direction_of_the_kick": [0, 0, 1], "moves_of_over_0.2_Å_by_the_end_of_the_trial_at_17.27_eV": {"O 59": [0.03, 0.27, 0.27], "Hf 63": [0.54, -0.57, 4.97], "O 66": [-0.03, 0.27, 0.03], "Hf 68": [-0.17, -0.11, -0.05], "O 69": [0.28, -0.21, 0.0], "Hf 70": [0.25, -0.02, -0.04], "Hf 72": [0.01, 0.24, -0.16], "O 74": [0.13, 0.2, 0.23], "O 75": [0.03, -0.24, -0.02], "O 76": [0.09, 0.3, 0.18], "Hf 78": [0.13, -0.31, -0.05], "Hf 79": [-0.13, 0.06, 0.21], "Hf 80": [0.13, 0.39, 0.35], "O 82": [-0.22, -0.16, -0.27], "O 83": [0.48, 0.02, -0.17], "O 86": [-1.67, 2.13, 1.95], "Hf 87": [-0.11, 0.44, 0.24], "O 88": [0.27, -0.31, -0.02], "Cl 89": [0.56, -0.62, 0.16], "Cl 90": [-0.12, 1.04, 0.38], "O 91": [-0.18, 0.13, 0.39], "Cl 92": [1.19, 0.94, 6.64], "Cl 93": [2.4, -1.47, 2.47], "Cl 94": [2.24, -0.23, 4.52], "O 95": [-0.13, 0.42, -0.12], "Cl 97": [-0.07, 0.25, 0.26], "H 98": [-0.63, 1.02, 0.22]}}, "run_times": ["r²SCAN relaxation in VASP (99 atoms): 636 s on 16 vCPUs (Intel Xeon).", "single point in VASP (r²SCAN), 8 runs (95 to 99 atoms): 111 to 5,166 s each on 16 vCPUs (AMD EPYC, Intel Xeon).", "single points of a free atom or molecule in VASP, in several spin states (r²SCAN), 5 runs (4 atoms): 173 to 269 s each on 16 vCPUs (AMD EPYC, Intel Xeon).", "a leg of a r²SCAN trajectory in VASP, 31 runs (99 atoms): 1,645 to 8,450 s each on 16 vCPUs (AMD EPYC, Intel Xeon).", "single points in VASP (r²SCAN, r²SCAN+rVV10, PBEsol, RPBE), 2 runs (95 to 99 atoms): 405 to 1,499 s each on 16 vCPUs (AMD EPYC).", "single points of a free atom or molecule in VASP, in several spin states (r²SCAN, r²SCAN+rVV10, PBEsol, RPBE) (4 atoms): 415 s on 16 vCPUs (AMD EPYC).", "r²SCAN single point in VASP, with Bader's charges by critic2 (99 atoms): 228 s on 16 vCPUs (AMD EPYC).", "single points in VASP (r²SCAN, HSE06), 2 runs (95 to 99 atoms): 731 to 2,215 s each on 16 vCPUs (AMD EPYC, Intel Xeon).", "single points of a free atom or molecule in VASP, in several spin states (r²SCAN, HSE06) (4 atoms): 454 s on 16 vCPUs (Intel Xeon)."]}